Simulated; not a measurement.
{"formula": "Ta15Ru", "space_group": "Pm-3m", "property": "optical response and colour of a metal", "method": {"name": "r²SCAN", "program": "dft", "known_error": "In our tests on 21 metals, its reflectance near 633 nm missed the measured one by 4 percentage points in the median, but by 19 to 28 in copper, TiN and AuAl₂, and in an earlier test by 38 in VN."}, "notes": ["The spectrum is that of independent particles, without local fields or spin–orbit coupling. The free electrons' damping isn't calculated, but taken as 0.1 eV. The transitions between bands are smeared by 0.1 eV, and their lifetimes, which would smooth peaks and dips, are left out.", "A reflectance is a flat surface's at normal incidence, and the colour is that of its mirror reflection in daylight. They and ε are means over polarisations. The film is free-standing and has that mean ε, and the sunlight is AM1.5G. The sphere is far smaller than the wavelength, and a value for a range is a mean over photon energy.", "The lowest plasmon is taken as the first energy at which ε₁ rises through zero with an ε₂ under 2, or under 5 if that zero is sharp. The strongest peak of energy loss can lie far higher. Over 8 eV ε₁ often grazes zero, so the plasmon can be many eV wide, and another zero could have counted. Its energy hasn't been tested against measurement."], "structure": {"cell": {"a": 6.566}, "sites": [["Ta", "1a", 0, 0, 0], ["Ta", "3c", 0, 0.5, 0.5], ["Ta", "3d", 0.5, 0, 0], ["Ta", "8g", 0.2537, 0.2537, 0.2537], ["Ru", "1b", 0.5, 0.5, 0.5]], "relaxed_in": "r²SCAN", "starting_structure": "a guess, made by putting other elements into another crystal's structure, and relaxing or resizing it with learned potentials"}, "values": {"unscreened_plasma_energy_of_free_electrons_eV": 6.81, "lowest_plasmon_eV": 22.17, "interband_onset_eV": null, "reflectance_percent": {"450 nm": 49, "550 nm": 48, "633 nm": 52, "650 nm": 53}, "permittivity_at_633_nm": {"ε1": -2.2, "ε2": 14}, "interband_ε2": {"0.5 eV": 74, "0.75 eV": 27, "1 eV": 15, "1.25 eV": 13, "1.5 eV": 14, "2 eV": 14, "3 eV": 16, "5 eV": 13}, "plasmonic_quality_−ε1/ε2_at_633_nm": 0.15, "colour_CIELAB": {"L*": 75, "a*": 0, "b*": 0, "C*": 0}, "sunlight_absorbed_by_an_opaque_piece_percent": 34, "daylight_through_a_10_nm_film_percent": 28, "absorption_of_a_small_sphere_in_water_um2_per_um3": {"400 to 700 nm": 15, "700 to 1350 nm": 5.3}, "mean_interband_ε2_from_800_to_2500_nm": 23}, "ground_state": {"method": "r²SCAN", "program": "dft", "energy_above_hull_meV_per_atom": 18, "magnetic_order": "none"}, "notes_on_the_results": {"notes": ["The mean ε₁ first rises through zero at 2.07 eV, but with an ε₂ of 14 that is too damped to count as a plasmon. The lowest zero that is sharp, or has little loss, is the plasmon at 22.17 eV.", "Up to 8 eV, the mean ε₂ of the transitions between bands has local peaks of 17 at 2.4 eV and 20 at 5.6 eV. It is already over 1 at 0.3 eV, the lowest energy that is looked at, so no onset is given. A clear window, in which it stays under 1 just above the plasmon, is looked for only where the plasmon lies under 5 eV.", "The absorption of a small sphere of it in water has no strong, clear peak between 0.5 and 5 eV, but rises to 34 μm² per μm³ by 5 eV. The sphere's plasmon needs ε₁ near −3.5 and a small ε₂."]}, "run_times": {"this_property": ["r²SCAN single point with independent-particle optics (16 atoms, 256 k-points, 276 bands, k·p interpolation between the k-points): 2.0 min on 4 vCPUs (AMD EPYC)."]}}